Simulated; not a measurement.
{"formula": "Sc8CoNi2", "space_group": "C2/m", "property": "a calculation that gave no result", "of": {"calculation": "the spins' linear response", "settings": {"transition": "Curie", "functional": "r2SCAN"}}, "method": {"name": "the spins' linear response, for the crystal as relaxed in r²SCAN", "program": "dft"}, "notes": ["The remaining notes are on the crystal's structure and ground state.", "r²SCAN puts the magnetic metals Cr, Fe and Co too low in energy beside many of their compounds, so one that has been made can seem unstable, most of all where that element is among its competing phases.", "r²SCAN can give a metal moments that are too large, or that the real one lacks, and can choose the wrong order."], "caution": "The crystal's structure or ground state is in some doubt; see the notes after the results.", "structure": {"cell": {"a": 15.629, "b": 4.671, "c": 6.19, "beta": 108.97}, "sites": [["Sc", "4i", 0.0968, 0, 0.4467], ["Sc", "4i", 0.1696, 0, 0.9714], ["Sc", "4i", 0.3036, 0, 0.6923], ["Sc", "4i", 0.4676, 0, 0.2068], ["Co", "2a", 0, 0, 0], ["Ni", "4i", 0.318, 0, 0.304]], "relaxed_in": "r²SCAN", "starting_structure": "a calculated one from the Alexandria database"}, "ground_state": {"method": "r²SCAN", "program": "dft", "energy_above_hull_meV_per_atom": 3, "magnetic_order": "ferrimagnetic", "kind_of_order_is_decided_in_this_method": false}, "notes_on_the_results": {"notes": ["The calculation in r²SCAN gave no ordering temperature. The response couldn't be completed, as happens where a moment dies on the finer mesh or the state is unstable, so there are no values.", "The remaining notes are on the crystal's structure and ground state.", "The magnetic order is undecided, since the lowest states are too close to rank with confidence."]}, "run_times": {"this_calculation": ["r²SCAN single point (11 atoms, 72 k-points, spin-polarised, light settings): 22 s on 4 vCPUs (AMD EPYC).", "r²SCAN single point with exchange couplings, stopped by an error (11 atoms, 450 k-points, spin-polarised): 3.2 min on 16 vCPUs (AMD EPYC).", "Together these used 53 vCPU-minutes."]}}